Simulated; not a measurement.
{"formula": "V4GaSn", "space_group": "P4/mmm", "property": "orbital make-up of the electronic states", "method": {"name": "r²SCAN, with Löwdin's projections of the states", "program": "our DFT code", "known_error": "In our tests on 61 crystals, our DFT code and VASP agreed within 0.05 eV on a centre and 1 point on a share nine times in ten, but another choice of orbitals often changes a share by 10 to 60% of itself, and typically moves a centre by 0.1 eV, or by 0.3 for an early metal's d and 0.7 for a metal's p."}, "notes": ["Our DFT code projects the states on free atoms' orbitals, made orthogonal by Löwdin's method, and our own script averages over energy, so counts and shares are approximate.", "A shell's centre is the mean energy of the middle 80% of its filled states, over all its element's atoms, and its marks are the means around their 10% and 90% points. Its count includes its share of the bonds, so a formally empty shell has one too.", "Energies are from the Fermi level, and states are counted down to −17 eV. A shell may have gaps between its marks, so its centre is a mean and needn't be a level. Weight in a distant band can pull a mark far out, and the centre too.", "Densities of states are of both spins, and are converged to about 5%, except beside narrow peaks and in dips. Those at the Fermi level are averaged over about 0.1 eV, so beside a steep edge they take in its tail.", "The rest of the states lies in shells that aren't named, such as most elements' outer s, or in no orbital, as between the atoms. Most metals' empty p shells aren't projected on, so their neighbours' counts and shares take in part of that weight.", "These states are calculated without spin–orbit coupling, which would split Sn 5p.", "The remaining notes are on the crystal's structure and ground state.", "r²SCAN can give a metal moments that are too large, or that the real one lacks, and can choose the wrong order.", "r²SCAN's large moments on V made several metals' volumes over 5% too large in our tests."], "structure": {"cell": {"a": 3.249, "c": 8.65}, "sites": [["V", "2g", 0, 0, 0.3108], ["V", "2h", 0.5, 0.5, 0.1662], ["Ga", "1a", 0, 0, 0], ["Sn", "1d", 0.5, 0.5, 0.5]], "relaxed_in": "r²SCAN", "starting_structure": "a calculated one from the Open Quantum Materials Database"}, "values": {"filled_shells": {"V 3d": {"electrons_per_atom": 4.0, "centre_eV": -1.27, "lower_mark_eV": -3.3, "upper_mark_eV": -0.3}, "Ga 4s": {"electrons_per_atom": 1.2, "centre_eV": -6.77, "lower_mark_eV": -8.6, "upper_mark_eV": -3.6}, "Ga 4p": {"electrons_per_atom": 2.5, "centre_eV": -2.72, "lower_mark_eV": -5.9, "upper_mark_eV": -0.8}, "Sn 5s": {"electrons_per_atom": 1.4, "centre_eV": -8.27, "lower_mark_eV": -10.4, "upper_mark_eV": -4.2}, "Sn 5p": {"electrons_per_atom": 3.0, "centre_eV": -3.54, "lower_mark_eV": -6.7, "upper_mark_eV": -1.2}}, "states_at_the_fermi_level_per_eV_per_atom": 0.81, "mean_states_per_eV_per_atom_in_ranges_from_the_fermi_level": {"−1.5 to 0 eV": 1.38, "−0.3 to 0 eV": 1.01, "0 to 0.3 eV": 0.53, "0 to 1.5 eV": 0.52}, "shares_at_the_fermi_level_percent": {"V 3d": 89, "Ga 4p": 2, "Sn 5p": 2, "Sn 5s": 1, "the rest": 6}, "states_at_the_fermi_level_per_eV_per_atom_of_its_element": {"V 3d": 1.08, "Ga 4s": 0.02, "Ga 4p": 0.098, "Sn 5s": 0.046, "Sn 5p": 0.087}}, "ground_state": {"method": "r²SCAN", "program": "our DFT code", "energy_above_hull_meV_per_atom": 34, "magnetic_order": "antiferromagnetic"}, "notes_on_the_results": {"notes": ["Within 1.5 eV of the Fermi level the density of states, per eV and atom and averaged over about 0.1 eV, is highest (1.82) at −0.90 eV. It stays above half of that from −1.53 to −0.03 eV, which reaches beyond those 1.5 eV. Within 1.5 eV of the Fermi level it is lowest (0.006) at +0.50 eV."]}, "run_times": {"this_property": ["Our DFT code, r²SCAN single point with density of states (6 atoms, 484 k-points, 3,200-point k-mesh for the density of states, spin-polarised): 41 s on 16 vCPUs (AMD EPYC)."]}}